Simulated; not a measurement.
{"formula": "Tl2AlF5", "space_group": "Cmcm", "property": "band gap under pressure", "method": {"name": "r²SCAN, from cells of slightly less and more volume with the shape and atoms relaxed, at 0 K", "program": "dft", "known_error": "In our tests of r²SCAN on nine mostly stiff crystals without moments, the gap's dE/d ln V was on average 1.0 eV from the measured one and its dE/dP 7 meV per GPa, though a soft crystal's error per GPa can be many times that."}, "notes": ["The slopes leave out spin–orbit coupling, which can change them.", "The remaining notes are on the crystal's structure and ground state.", "Without spin–orbit coupling, the gap in r²SCAN of a halide of Tl or Pb is typically about 10% too narrow.", "With spin–orbit coupling a gap in r²SCAN is usually too narrow, so it needn't be nearer the real one than the gap without."], "caution": "Some of these results are doubtful; see the notes after them.", "values": {"gap_slope_with_pressure_meV_per_GPa": null, "gap_slope_with_log_volume_eV": null, "least_direct_gap_slope_with_log_volume_eV": null, "hydrostatic_bulk_modulus_GPa": 29.5}, "structure": {"cell": {"a": 8.831, "b": 8.831, "c": 7.456}, "sites": [["Tl", "8g", 0.2494, 0.252, 0.25], ["Al", "4a", 0, 0, 0], ["F", "4c", 0, 0.0042, 0.25], ["F", "8e", 0.203, 0, 0], ["F", "8f", 0, 0.203, 0.5048]], "relaxed_in": "r²SCAN", "starting_structure": "a measured one from the Crystallography Open Database"}, "ground_state": {"method": "r²SCAN", "program": "dft", "energy_above_hull_meV_per_atom": 12, "band_gap_eV": 4.25, "band_gap_with_spin_orbit_eV": 4.11, "magnetic_order": "none"}, "notes_on_the_results": {"notes": ["With 2% less and more volume (steps of 0.02 in ln V), and the shape and atoms relaxed, the pressure changes by +0.64 and −0.53 GPa, which is a bulk modulus of 29.5 GPa. Each 1% of volume changes a by 0.48%, b by 0.49% and c by 0.03%.", "The r²SCAN gap changes by −59 meV when squeezed and by +70 meV when stretched. Those make no single slope. The squeezed side alone gives a dE/d ln V of 2.97 eV and the stretched side 3.52, and neither counts as a result.", "The least direct gap is given no slope, since the cell folds the bands of a smaller one.", "Its elastic constants didn't settle whether the structure is mechanically stable, and these results are for it with its symmetry kept.", "The remaining notes are on the crystal's structure and ground state.", "The crystal's relaxation moved far from the starting structure.", "Its volume ends 6% smaller and its cell's b ends 12% shorter than in the measured structure from which it began, which is beyond the usual error.", "The crystal's structure is within 0.1 Å of space group P4/mmm."]}, "run_times": {"this_property": ["r²SCAN relaxation in a fixed cell, 8 runs (16 atoms, 144 k-points): from 9 s (1 step) to 30 s (7 steps) on 16 vCPUs (AMD EPYC), summing to 2.9 min.", "r²SCAN single point with band energies, 3 runs (16 atoms, 32 k-points, bands at 39 k-points): 17 s each on 4 vCPUs (AMD EPYC), summing to 51 s.", "Together these used 50 vCPU-minutes."]}}